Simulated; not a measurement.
{"series": "HF splitting across the bonds of organosilicate glass (SiCOH) with one methyl group to each Si", "what_changes": "the bond", "about": "These values are gathered from the members' own records, and the series may have further members that aren't given here. A pair of members is compared in the methods that have both. The methods disagree on it if two put it in opposite orders, each by more than any stated margin, and it's otherwise too close to tell if one is within that margin. Signs are counted likewise. A percentage is null where the mean size is within the margin. Agreement between methods doesn't show that they're right.", "quantities": [{"quantity": "the lowest top over the free gas, in eV", "methods_and_checks": ["Plane-wave PAW DFT in VASP 6.6.1, at Γ, in periodic amorphous cells with no surface, which a learned potential quenched or annealed and DFT relaxed. The learned potential PET-MAD searched the bonds, and r²SCAN+rVV10 repeated a few. The other methods are single points at its structures. A molecule H–Y splits across a bond M–X, to give M–Y and X–H. It reacts, with no second one to help it, and energies have no zero-point term. A top is a path's highest saddle, and its barrier counts from the lowest minimum found before it, inside the film. A lowest value is among the few bonds that DFT repeated, and a typical one is a mean over about three near the potential's median. Energies over the free gas include the strain of making room in a cell of fixed volume, which a surface would spare, and which can outweigh the bonds' own energies in a dense film or for a large molecule. At a metal, Y usually ends among several cations, of which M is only one and needn't be the nearest, so a film's different bonds can give much the same products. In a silicate X may have no second Si, so that the reaction there cuts no bridge between two Si. These reactions missed our thin check against measurements: the lowest energies of reaction were about 1.1 eV (530%) too low, the measured ones lay between our lowest and typical ones, and one of three orders was wrong. In small molecules all four functionals put such tops about 0.2 eV (15%) under CCSD(T)'s, so their agreement doesn't bound the error. A typical value is also unsure by about 0.2 eV (11 to 27%), from the choice of bonds. In films with a metal, a harder search moved values by up to 0.4 eV (about half their size), and a large molecule's typical ones by far more."], "members": [{"member": "Si–CH₃", "r²SCAN+rVV10": 1.22, "r²SCAN": 1.35, "rev-vdW-DF2": 1.23, "PBE0-D3(BJ)": 1.43}, {"member": "Si–O", "note": "The path's stretches weren't all joined by saddles' own descents, so it may have a further hump.", "r²SCAN+rVV10": 0.56, "r²SCAN": 0.68, "rev-vdW-DF2": 0.55, "PBE0-D3(BJ)": 0.7}], "agreement": {"margin": 0.1, "all methods": {"on_each_member's_sign": {"agree": 2, "disagree": 0}, "on_each_pair's_order": {"agree": 1, "disagree": 0}}, "r²SCAN against r²SCAN+rVV10": {"on_each_member's_sign": {"agree": 2, "disagree": 0}, "on_each_pair's_order": {"agree": 1, "disagree": 0}, "mean_difference": 0.125, "mean_absolute_difference_as_percent_of_the_mean_size": 14.0, "mean_absolute_difference_in_changes_between_members_as_percent_of_their_mean_size": 1.5}, "rev-vdW-DF2 against r²SCAN+rVV10": {"on_each_member's_sign": {"agree": 2, "disagree": 0}, "on_each_pair's_order": {"agree": 1, "disagree": 0}, "mean_difference": 0.0, "mean_absolute_difference_as_percent_of_the_mean_size": 1.1, "mean_absolute_difference_in_changes_between_members_as_percent_of_their_mean_size": 3.0}, "PBE0-D3(BJ) against r²SCAN+rVV10": {"on_each_member's_sign": {"agree": 2, "disagree": 0}, "on_each_pair's_order": {"agree": 1, "disagree": 0}, "mean_difference": 0.175, "mean_absolute_difference_as_percent_of_the_mean_size": 19.7, "mean_absolute_difference_in_changes_between_members_as_percent_of_their_mean_size": 10.6}}}, {"quantity": "the barrier at the bond with the lowest top, in eV", "methods_and_checks": ["Plane-wave PAW DFT in VASP 6.6.1, at Γ, in periodic amorphous cells with no surface, which a learned potential quenched or annealed and DFT relaxed. The learned potential PET-MAD searched the bonds, and r²SCAN+rVV10 repeated a few. The other methods are single points at its structures. A molecule H–Y splits across a bond M–X, to give M–Y and X–H. It reacts, with no second one to help it, and energies have no zero-point term. A top is a path's highest saddle, and its barrier counts from the lowest minimum found before it, inside the film. A lowest value is among the few bonds that DFT repeated, and a typical one is a mean over about three near the potential's median. Energies over the free gas include the strain of making room in a cell of fixed volume, which a surface would spare, and which can outweigh the bonds' own energies in a dense film or for a large molecule. At a metal, Y usually ends among several cations, of which M is only one and needn't be the nearest, so a film's different bonds can give much the same products. In a silicate X may have no second Si, so that the reaction there cuts no bridge between two Si. These reactions missed our thin check against measurements: the lowest energies of reaction were about 1.1 eV (530%) too low, the measured ones lay between our lowest and typical ones, and one of three orders was wrong. In small molecules all four functionals put such tops about 0.2 eV (15%) under CCSD(T)'s, so their agreement doesn't bound the error. A typical value is also unsure by about 0.2 eV (11 to 27%), from the choice of bonds. In films with a metal, a harder search moved values by up to 0.4 eV (about half their size), and a large molecule's typical ones by far more."], "members": [{"member": "Si–CH₃", "r²SCAN+rVV10": 1.75, "r²SCAN": 1.75, "rev-vdW-DF2": 1.72, "PBE0-D3(BJ)": 1.88}, {"member": "Si–O", "note": "The path's stretches weren't all joined by saddles' own descents, so it may have a further hump.", "r²SCAN+rVV10": 1.11, "r²SCAN": 1.12, "rev-vdW-DF2": 1.08, "PBE0-D3(BJ)": 1.18}], "agreement": {"margin": 0.1, "all methods": {"on_each_member's_sign": {"agree": 2, "disagree": 0}, "on_each_pair's_order": {"agree": 1, "disagree": 0}}, "r²SCAN against r²SCAN+rVV10": {"on_each_member's_sign": {"agree": 2, "disagree": 0}, "on_each_pair's_order": {"agree": 1, "disagree": 0}, "mean_difference": 0.005, "mean_absolute_difference_as_percent_of_the_mean_size": 0.3, "mean_absolute_difference_in_changes_between_members_as_percent_of_their_mean_size": 1.6}, "rev-vdW-DF2 against r²SCAN+rVV10": {"on_each_member's_sign": {"agree": 2, "disagree": 0}, "on_each_pair's_order": {"agree": 1, "disagree": 0}, "mean_difference": -0.03, "mean_absolute_difference_as_percent_of_the_mean_size": 2.1, "mean_absolute_difference_in_changes_between_members_as_percent_of_their_mean_size": 0.0}, "PBE0-D3(BJ) against r²SCAN+rVV10": {"on_each_member's_sign": {"agree": 2, "disagree": 0}, "on_each_pair's_order": {"agree": 1, "disagree": 0}, "mean_difference": 0.1, "mean_absolute_difference_as_percent_of_the_mean_size": 7.0, "mean_absolute_difference_in_changes_between_members_as_percent_of_their_mean_size": 9.4}}}, {"quantity": "the lowest energy of reaction, in eV", "methods_and_checks": ["Plane-wave PAW DFT in VASP 6.6.1, at Γ, in periodic amorphous cells with no surface, which a learned potential quenched or annealed and DFT relaxed. The learned potential PET-MAD searched the bonds, and r²SCAN+rVV10 repeated a few. The other methods are single points at its structures. A molecule H–Y splits across a bond M–X, to give M–Y and X–H. It reacts, with no second one to help it, and energies have no zero-point term. A top is a path's highest saddle, and its barrier counts from the lowest minimum found before it, inside the film. A lowest value is among the few bonds that DFT repeated, and a typical one is a mean over about three near the potential's median. Energies over the free gas include the strain of making room in a cell of fixed volume, which a surface would spare, and which can outweigh the bonds' own energies in a dense film or for a large molecule. At a metal, Y usually ends among several cations, of which M is only one and needn't be the nearest, so a film's different bonds can give much the same products. In a silicate X may have no second Si, so that the reaction there cuts no bridge between two Si. These reactions missed our thin check against measurements: the lowest energies of reaction were about 1.1 eV (530%) too low, the measured ones lay between our lowest and typical ones, and one of three orders was wrong. In small molecules all four functionals put such tops about 0.2 eV (15%) under CCSD(T)'s, so their agreement doesn't bound the error. A typical value is also unsure by about 0.2 eV (11 to 27%), from the choice of bonds. In films with a metal, a harder search moved values by up to 0.4 eV (about half their size), and a large molecule's typical ones by far more."], "members": [{"member": "Si–CH₃", "r²SCAN+rVV10": -1.73, "r²SCAN": -1.86, "rev-vdW-DF2": -1.6, "PBE0-D3(BJ)": -1.55}, {"member": "Si–O", "r²SCAN+rVV10": -0.82, "r²SCAN": -0.72, "rev-vdW-DF2": -0.78, "PBE0-D3(BJ)": -0.71}], "agreement": {"margin": 0.1, "all methods": {"on_each_member's_sign": {"agree": 2, "disagree": 0}, "on_each_pair's_order": {"agree": 1, "disagree": 0}}, "r²SCAN against r²SCAN+rVV10": {"on_each_member's_sign": {"agree": 2, "disagree": 0}, "on_each_pair's_order": {"agree": 1, "disagree": 0}, "mean_difference": -0.015, "mean_absolute_difference_as_percent_of_the_mean_size": 9.0, "mean_absolute_difference_in_changes_between_members_as_percent_of_their_mean_size": 25.3}, "rev-vdW-DF2 against r²SCAN+rVV10": {"on_each_member's_sign": {"agree": 2, "disagree": 0}, "on_each_pair's_order": {"agree": 1, "disagree": 0}, "mean_difference": 0.085, "mean_absolute_difference_as_percent_of_the_mean_size": 6.7, "mean_absolute_difference_in_changes_between_members_as_percent_of_their_mean_size": 9.9}, "PBE0-D3(BJ) against r²SCAN+rVV10": {"on_each_member's_sign": {"agree": 2, "disagree": 0}, "on_each_pair's_order": {"agree": 1, "disagree": 0}, "mean_difference": 0.145, "mean_absolute_difference_as_percent_of_the_mean_size": 11.4, "mean_absolute_difference_in_changes_between_members_as_percent_of_their_mean_size": 7.7}}}, {"quantity": "a typical top over the free gas, in eV", "methods_and_checks": ["Plane-wave PAW DFT in VASP 6.6.1, at Γ, in periodic amorphous cells with no surface, which a learned potential quenched or annealed and DFT relaxed. The learned potential PET-MAD searched the bonds, and r²SCAN+rVV10 repeated a few. The other methods are single points at its structures. A molecule H–Y splits across a bond M–X, to give M–Y and X–H. It reacts, with no second one to help it, and energies have no zero-point term. A top is a path's highest saddle, and its barrier counts from the lowest minimum found before it, inside the film. A lowest value is among the few bonds that DFT repeated, and a typical one is a mean over about three near the potential's median. Energies over the free gas include the strain of making room in a cell of fixed volume, which a surface would spare, and which can outweigh the bonds' own energies in a dense film or for a large molecule. At a metal, Y usually ends among several cations, of which M is only one and needn't be the nearest, so a film's different bonds can give much the same products. In a silicate X may have no second Si, so that the reaction there cuts no bridge between two Si. These reactions missed our thin check against measurements: the lowest energies of reaction were about 1.1 eV (530%) too low, the measured ones lay between our lowest and typical ones, and one of three orders was wrong. In small molecules all four functionals put such tops about 0.2 eV (15%) under CCSD(T)'s, so their agreement doesn't bound the error. A typical value is also unsure by about 0.2 eV (11 to 27%), from the choice of bonds. In films with a metal, a harder search moved values by up to 0.4 eV (about half their size), and a large molecule's typical ones by far more."], "members": [{"member": "Si–CH₃", "note": "It's over 3 bonds.", "r²SCAN+rVV10": 1.41, "r²SCAN": 1.54, "rev-vdW-DF2": 1.46, "PBE0-D3(BJ)": 1.61}, {"member": "Si–O", "note": "It's over 3 bonds. A doubt at one of them: The path's stretches weren't all joined by saddles' own descents, so it may have a further hump.", "r²SCAN+rVV10": 0.86, "r²SCAN": 0.99, "rev-vdW-DF2": 0.86, "PBE0-D3(BJ)": 1.01}], "agreement": {"margin": 0.1, "all methods": {"on_each_member's_sign": {"agree": 2, "disagree": 0}, "on_each_pair's_order": {"agree": 1, "disagree": 0}}, "r²SCAN against r²SCAN+rVV10": {"on_each_member's_sign": {"agree": 2, "disagree": 0}, "on_each_pair's_order": {"agree": 1, "disagree": 0}, "mean_difference": 0.13, "mean_absolute_difference_as_percent_of_the_mean_size": 11.5, "mean_absolute_difference_in_changes_between_members_as_percent_of_their_mean_size": 0.0}, "rev-vdW-DF2 against r²SCAN+rVV10": {"on_each_member's_sign": {"agree": 2, "disagree": 0}, "on_each_pair's_order": {"agree": 1, "disagree": 0}, "mean_difference": 0.025, "mean_absolute_difference_as_percent_of_the_mean_size": 2.2, "mean_absolute_difference_in_changes_between_members_as_percent_of_their_mean_size": 9.1}, "PBE0-D3(BJ) against r²SCAN+rVV10": {"on_each_member's_sign": {"agree": 2, "disagree": 0}, "on_each_pair's_order": {"agree": 1, "disagree": 0}, "mean_difference": 0.175, "mean_absolute_difference_as_percent_of_the_mean_size": 15.4, "mean_absolute_difference_in_changes_between_members_as_percent_of_their_mean_size": 9.1}}}, {"quantity": "a typical barrier, in eV", "methods_and_checks": ["Plane-wave PAW DFT in VASP 6.6.1, at Γ, in periodic amorphous cells with no surface, which a learned potential quenched or annealed and DFT relaxed. The learned potential PET-MAD searched the bonds, and r²SCAN+rVV10 repeated a few. The other methods are single points at its structures. A molecule H–Y splits across a bond M–X, to give M–Y and X–H. It reacts, with no second one to help it, and energies have no zero-point term. A top is a path's highest saddle, and its barrier counts from the lowest minimum found before it, inside the film. A lowest value is among the few bonds that DFT repeated, and a typical one is a mean over about three near the potential's median. Energies over the free gas include the strain of making room in a cell of fixed volume, which a surface would spare, and which can outweigh the bonds' own energies in a dense film or for a large molecule. At a metal, Y usually ends among several cations, of which M is only one and needn't be the nearest, so a film's different bonds can give much the same products. In a silicate X may have no second Si, so that the reaction there cuts no bridge between two Si. These reactions missed our thin check against measurements: the lowest energies of reaction were about 1.1 eV (530%) too low, the measured ones lay between our lowest and typical ones, and one of three orders was wrong. In small molecules all four functionals put such tops about 0.2 eV (15%) under CCSD(T)'s, so their agreement doesn't bound the error. A typical value is also unsure by about 0.2 eV (11 to 27%), from the choice of bonds. In films with a metal, a harder search moved values by up to 0.4 eV (about half their size), and a large molecule's typical ones by far more."], "members": [{"member": "Si–CH₃", "note": "It's over 3 bonds.", "r²SCAN+rVV10": 1.91, "r²SCAN": 1.92, "rev-vdW-DF2": 1.92, "PBE0-D3(BJ)": 2.03}, {"member": "Si–O", "note": "It's over 3 bonds. A doubt at one of them: The path's stretches weren't all joined by saddles' own descents, so it may have a further hump.", "r²SCAN+rVV10": 1.27, "r²SCAN": 1.27, "rev-vdW-DF2": 1.2, "PBE0-D3(BJ)": 1.31}], "agreement": {"margin": 0.1, "all methods": {"on_each_member's_sign": {"agree": 2, "disagree": 0}, "on_each_pair's_order": {"agree": 1, "disagree": 0}}, "r²SCAN against r²SCAN+rVV10": {"on_each_member's_sign": {"agree": 2, "disagree": 0}, "on_each_pair's_order": {"agree": 1, "disagree": 0}, "mean_difference": 0.005, "mean_absolute_difference_as_percent_of_the_mean_size": 0.3, "mean_absolute_difference_in_changes_between_members_as_percent_of_their_mean_size": 1.6}, "rev-vdW-DF2 against r²SCAN+rVV10": {"on_each_member's_sign": {"agree": 2, "disagree": 0}, "on_each_pair's_order": {"agree": 1, "disagree": 0}, "mean_difference": -0.03, "mean_absolute_difference_as_percent_of_the_mean_size": 2.5, "mean_absolute_difference_in_changes_between_members_as_percent_of_their_mean_size": 12.5}, "PBE0-D3(BJ) against r²SCAN+rVV10": {"on_each_member's_sign": {"agree": 2, "disagree": 0}, "on_each_pair's_order": {"agree": 1, "disagree": 0}, "mean_difference": 0.08, "mean_absolute_difference_as_percent_of_the_mean_size": 5.0, "mean_absolute_difference_in_changes_between_members_as_percent_of_their_mean_size": 12.5}}}, {"quantity": "a typical energy of reaction, in eV", "methods_and_checks": ["Plane-wave PAW DFT in VASP 6.6.1, at Γ, in periodic amorphous cells with no surface, which a learned potential quenched or annealed and DFT relaxed. The learned potential PET-MAD searched the bonds, and r²SCAN+rVV10 repeated a few. The other methods are single points at its structures. A molecule H–Y splits across a bond M–X, to give M–Y and X–H. It reacts, with no second one to help it, and energies have no zero-point term. A top is a path's highest saddle, and its barrier counts from the lowest minimum found before it, inside the film. A lowest value is among the few bonds that DFT repeated, and a typical one is a mean over about three near the potential's median. Energies over the free gas include the strain of making room in a cell of fixed volume, which a surface would spare, and which can outweigh the bonds' own energies in a dense film or for a large molecule. At a metal, Y usually ends among several cations, of which M is only one and needn't be the nearest, so a film's different bonds can give much the same products. In a silicate X may have no second Si, so that the reaction there cuts no bridge between two Si. These reactions missed our thin check against measurements: the lowest energies of reaction were about 1.1 eV (530%) too low, the measured ones lay between our lowest and typical ones, and one of three orders was wrong. In small molecules all four functionals put such tops about 0.2 eV (15%) under CCSD(T)'s, so their agreement doesn't bound the error. A typical value is also unsure by about 0.2 eV (11 to 27%), from the choice of bonds. In films with a metal, a harder search moved values by up to 0.4 eV (about half their size), and a large molecule's typical ones by far more."], "members": [{"member": "Si–CH₃", "note": "It's over 3 bonds.", "r²SCAN+rVV10": -1.6, "r²SCAN": -1.72, "rev-vdW-DF2": -1.46, "PBE0-D3(BJ)": -1.44}, {"member": "Si–O", "note": "It's over 3 bonds.", "r²SCAN+rVV10": -0.43, "r²SCAN": -0.3, "rev-vdW-DF2": -0.31, "PBE0-D3(BJ)": -0.29}], "agreement": {"margin": 0.1, "all methods": {"on_each_member's_sign": {"agree": 2, "disagree": 0}, "on_each_pair's_order": {"agree": 1, "disagree": 0}}, "r²SCAN against r²SCAN+rVV10": {"on_each_member's_sign": {"agree": 2, "disagree": 0}, "on_each_pair's_order": {"agree": 1, "disagree": 0}, "mean_difference": 0.005, "mean_absolute_difference_as_percent_of_the_mean_size": 12.3, "mean_absolute_difference_in_changes_between_members_as_percent_of_their_mean_size": 21.4}, "rev-vdW-DF2 against r²SCAN+rVV10": {"on_each_member's_sign": {"agree": 2, "disagree": 0}, "on_each_pair's_order": {"agree": 1, "disagree": 0}, "mean_difference": 0.13, "mean_absolute_difference_as_percent_of_the_mean_size": 12.8, "mean_absolute_difference_in_changes_between_members_as_percent_of_their_mean_size": 1.7}, "PBE0-D3(BJ) against r²SCAN+rVV10": {"on_each_member's_sign": {"agree": 2, "disagree": 0}, "on_each_pair's_order": {"agree": 1, "disagree": 0}, "mean_difference": 0.15, "mean_absolute_difference_as_percent_of_the_mean_size": 14.8, "mean_absolute_difference_in_changes_between_members_as_percent_of_their_mean_size": 1.7}}}]}